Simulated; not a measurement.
{"material": "amorphous Y₀.₈Hf₀.₂O₀.₉₇N₀.₄₂ on GaN", "family": "amorphous insulators on GaN and silicon carbide", "design": {"channel": "GaN", "host": "Y", "guest": "Hf", "share": 0.2, "nitrogen": 0.3}, "what": "one cell of amorphous Y₀.₈Hf₀.₂O₀.₉₇N₀.₄₂", "formula": "Hf8Y33N17O40", "method": "Quenched from the melt with the learned potential PET-MAD, which also gave the vibrations, and relaxed with its cell in r²SCAN (our DFT code). The gap with vibrations is from one snapshot, so its difference from the gap at rest is noisy. A gap is at Γ. It passes over one filled level for every 20 anions, and up to as many empty ones that are spread over fewer than ten atoms. The optical permittivity is from r²SCAN in VASP.", "check_against_measurements": {"summary": "Barriers for holes were compared with 18 photoemission values from three groups, mostly of simple oxides on GaN. A change of insulator within one group's values was 0.63 eV off, against 1.03 eV for predicting no change, but among the metal oxides alone it was hardly better than predicting no change. Barriers for electrons failed the same check (1.6 eV off, no better than no change), and oxynitrides, the interface's own dipole and the other properties are unchecked.", "properties": {"barrier for holes": {"bar": "missed, with an error in a change of 0.63 eV, where 0.5 was allowed and predicting no change gives 1.03", "least_change_taken_as_resolved": "0.65 eV"}}, "failed": {"barrier for electrons": "an error in a change of 1.63 eV, against a bar of 0.50 and 1.60 for predicting no change"}}, "known_limit": "Against 12 measured cases on GaN and SiC, ten of this method's conduction edges were within about 0.8 eV, as often high as low. MgO's was about 3 eV too low, and that of an oxide of Al and Ti 1.5 eV too high. So a change in the barrier for electrons between insulators was no better than predicting none.", "caveats": ["By our own rule, a cell is partly crystallised if its cations' strongest Bragg peak is over half a perfect crystal's. Glassy ones have 0.15 to 0.4 of it, and some lie between.", "The hybrid's gaps of these glasses can miss those of real films by about 2 eV either way. Silica's is 9.9 eV against a measured 8.9 (Afanas'ev and Stesmans, 2000), and MgO's barriers on GaN are 2.3 eV for holes and 0.1 for electrons, against a measured 1.2 and 2.8 (Supardan and colleagues, 2019)."], "quench_ps": 13.8, "partly_crystallised": true, "density_g_cm3": 5.892, "optical_permittivity_zz": 4.739, "gap_ev": {"r2scan": 2.71, "hse06": 3.432, "dielectric_dependent_pbe0": 3.866, "dielectric_dependent_pbe0_with_vibrations": 3.645}, "cations": {"Hf": {"anions_around": 5.375, "median_bond_angstrom": 2.094}, "Y": {"anions_around": 6.03, "median_bond_angstrom": 2.319}}, "largest_force_left_ev_angstrom": 0.028, "structure_from_learned_potential": {"lattice_angstrom": [[11.526, 0.0, 0.0], [0.0, 11.526, 0.0], [0.0, 0.0, 11.526]], "sites_fractional": [["O", 0.6662, 0.9921, 0.2506], ["N", 0.859, 0.0176, 0.7893], ["O", 0.6804, 0.2638, 0.8858], ["N", 0.2059, 0.6571, 0.9763], ["Hf", 0.2893, 0.7939, 0.9073], ["Y", 0.6344, 0.6733, 0.4588], ["O", 0.2045, 0.7393, 0.7512], ["Hf", 0.4364, 0.9364, 0.6253], ["Y", 0.9974, 0.5661, 0.288], ["O", 0.7097, 0.4347, 0.1401], ["O", 0.4404, 0.5814, 0.796], ["Y", 0.2682, 0.3968, 0.4986], ["O", 0.9459, 0.4663, 0.1331], ["O", 0.9695, 0.7612, 0.7142], ["O", 0.7023, 0.2984, 0.6402], ["Hf", 0.3575, 0.6892, 0.6611], ["Y", 0.9883, 0.3785, 0.4976], ["O", 0.0547, 0.769, 0.4639], ["Y", 0.1905, 0.2902, 0.2497], ["Y", 0.0751, 0.6077, 0.8142], ["N", 0.683, 0.7517, 0.0235], ["O", 0.5062, 0.2684, 0.1089], ["Y", 0.3186, 0.9585, 0.1396], ["N", 0.8564, 0.0282, 0.5125], ["Y", 0.53, 0.7055, 0.1326], ["Y", 0.2727, 0.5433, 0.1067], ["Y", 0.7769, 0.8797, 0.1394], ["N", 0.3569, 0.3122, 0.3476], ["Hf", 0.5751, 0.1061, 0.1329], ["O", 0.4438, 0.3354, 0.8783], ["O", 0.213, 0.1249, 0.1427], ["Y", 0.5537, 0.9127, 0.9012], ["Y", 0.5527, 0.2286, 0.7416], ["Hf", 0.2304, 0.172, 0.6788], ["Y", 0.8106, 0.3942, 0.7675], ["Y", 0.1155, 0.8515, 0.6301], ["Y", 0.6168, 0.6438, 0.7648], ["N", 0.5562, 0.9628, 0.4948], ["Y", 0.7215, 0.9428, 0.6246], ["N", 0.1132, 0.0313, 0.6966], ["O", 0.1217, 0.2581, 0.5789], ["Y", 0.8874, 0.6371, 0.5901], ["Y", 0.0762, 0.3314, 0.9517], ["Y", 0.9424, 0.1232, 0.6572], ["Y", 0.2226, 0.7761, 0.3565], ["N", 0.9501, 0.6773, 0.9485], ["O", 0.5168, 0.7194, 0.594], ["O", 0.6904, 0.8167, 0.7721], ["O", 0.7351, 0.1919, 0.1508], ["O", 0.9345, 0.9471, 0.0214], ["O", 0.1476, 0.9002, 0.2386], ["N", 0.3702, 0.2947, 0.6559], ["N", 0.8594, 0.2991, 0.3571], ["O", 0.6783, 0.0111, 0.0148], ["N", 0.4145, 0.8391, 0.7756], ["Y", 0.7711, 0.1223, 0.3612], ["Hf", 0.3357, 0.4386, 0.7648], ["O", 0.1608, 0.6513, 0.2261], ["O", 0.4677, 0.525, 0.1203], ["Y", 0.8125, 0.136, 0.9444], ["O", 0.8956, 0.0013, 0.2647], ["N", 0.4492, 0.0539, 0.2608], ["N", 0.9568, 0.4832, 0.6786], ["O", 0.198, 0.1897, 0.8645], ["Y", 0.0702, 0.7631, 0.0781], ["Y", 0.909, 0.8682, 0.397], ["O", 0.709, 0.561, 0.6186], ["O", 0.9336, 0.2544, 0.8351], ["O", 0.1793, 0.4397, 0.8357], ["O", 0.7796, 0.7873, 0.5111], ["O", 0.8717, 0.5332, 0.4311], ["O", 0.7106, 0.5157, 0.886], ["O", 0.9048, 0.739, 0.2144], ["N", 0.2869, 0.5374, 0.621], ["O", 0.6088, 0.2506, 0.3877], ["O", 0.6282, 0.7653, 0.2871], ["Y", 0.7132, 0.3968, 0.4749], ["Y", 0.8589, 0.83, 0.8615], ["O", 0.3929, 0.8097, 0.2696], ["N", 0.1163, 0.4316, 0.3746], ["Y", 0.0788, 0.0333, 0.8807], ["N", 0.1838, 0.9117, 0.9825], ["Y", 0.3389, 0.2234, 0.0059], ["O", 0.4481, 0.0585, 0.0115], ["Y", 0.0383, 0.0406, 0.1554], ["Y", 0.4457, 0.1596, 0.4276], ["Y", 0.5893, 0.4003, 0.9893], ["Hf", 0.8449, 0.3258, 0.1831], ["N", 0.2207, 0.3632, 0.08], ["O", 0.3375, 0.0699, 0.5801], ["O", 0.588, 0.5054, 0.3911], ["O", 0.5554, 0.0369, 0.7302], ["Hf", 0.5312, 0.9123, 0.3305], ["O", 0.423, 0.8198, 0.0253], ["O", 0.2994, 0.8209, 0.5433], ["Y", 0.5143, 0.388, 0.2642], ["Y", 0.8097, 0.5964, 0.0444], ["O", 0.9646, 0.2158, 0.0821]]}, "structure_after_r2scan": {"lattice_angstrom": [[11.476, 0.456, 0.507], [0.456, 11.289, -0.369], [0.507, -0.369, 11.451]], "sites_fractional": [["O", 0.6453, 0.0167, 0.2547], ["N", 0.8799, 0.0033, 0.7854], ["O", 0.6785, 0.2649, 0.8678], ["N", 0.2275, 0.6751, 0.962], ["Hf", 0.2931, 0.8235, 0.9166], ["Y", 0.6706, 0.6891, 0.4362], ["O", 0.2057, 0.7889, 0.7601], ["Hf", 0.4857, 0.9394, 0.6387], ["Y", 0.0033, 0.5386, 0.2754], ["O", 0.7, 0.4608, 0.1596], ["O", 0.4672, 0.574, 0.7341], ["Y", 0.2156, 0.416, 0.5202], ["O", 0.9411, 0.4416, 0.113], ["O", 0.9798, 0.7221, 0.7058], ["O", 0.6912, 0.2877, 0.6239], ["Hf", 0.3591, 0.706, 0.6505], ["Y", 0.0101, 0.2699, 0.4295], ["O", 0.0524, 0.7109, 0.4444], ["Y", 0.2564, 0.2834, 0.2521], ["Y", 0.115, 0.6219, 0.8142], ["N", 0.6787, 0.7557, 0.0119], ["O", 0.4644, 0.2915, 0.1346], ["Y", 0.3001, 0.9746, 0.1788], ["N", 0.892, 0.029, 0.5101], ["Y", 0.5198, 0.7195, 0.1388], ["Y", 0.2816, 0.5207, 0.0581], ["Y", 0.7658, 0.8847, 0.1425], ["N", 0.3636, 0.359, 0.3933], ["Hf", 0.5489, 0.1279, 0.1501], ["O", 0.4433, 0.3714, 0.8946], ["O", 0.1583, 0.1261, 0.2533], ["Y", 0.5607, 0.9144, 0.9167], ["Y", 0.5589, 0.2301, 0.739], ["Hf", 0.2364, 0.1547, 0.6784], ["Y", 0.801, 0.3854, 0.7481], ["Y", 0.1001, 0.8403, 0.6179], ["Y", 0.625, 0.6456, 0.7925], ["N", 0.6003, 0.0023, 0.4992], ["Y", 0.7611, 0.9435, 0.6341], ["N", 0.1215, 0.0271, 0.6909], ["O", 0.1441, 0.2385, 0.5686], ["Y", 0.9119, 0.601, 0.5656], ["Y", 0.0635, 0.3374, 0.9624], ["Y", 0.9592, 0.1349, 0.6582], ["Y", 0.2223, 0.7392, 0.3404], ["N", 0.9609, 0.6603, 0.9495], ["O", 0.505, 0.7772, 0.543], ["O", 0.6995, 0.8175, 0.7703], ["O", 0.6963, 0.2323, 0.1055], ["O", 0.9305, 0.9245, 0.0204], ["O", 0.1159, 0.8758, 0.2599], ["N", 0.3759, 0.2882, 0.664], ["N", 0.8515, 0.2724, 0.328], ["O", 0.6705, 0.0181, 0.023], ["N", 0.4314, 0.8336, 0.7764], ["Y", 0.7518, 0.1094, 0.3895], ["Hf", 0.3489, 0.4487, 0.7574], ["O", 0.1611, 0.6215, 0.1976], ["O", 0.4559, 0.5429, 0.1303], ["Y", 0.7995, 0.134, 0.9366], ["O", 0.8713, 0.9899, 0.263], ["N", 0.4244, 0.0826, 0.2909], ["N", 0.9202, 0.3875, 0.5807], ["O", 0.1933, 0.181, 0.8612], ["Y", 0.0623, 0.7614, 0.0825], ["Y", 0.9345, 0.8531, 0.3766], ["O", 0.7357, 0.5604, 0.6475], ["O", 0.9315, 0.2616, 0.83], ["O", 0.1946, 0.4431, 0.8625], ["O", 0.8095, 0.7839, 0.5146], ["O", 0.838, 0.5564, 0.3986], ["O", 0.7086, 0.5082, 0.9018], ["O", 0.8967, 0.7295, 0.2069], ["N", 0.2563, 0.5579, 0.6531], ["O", 0.6078, 0.2676, 0.3785], ["O", 0.628, 0.7876, 0.2808], ["Y", 0.7349, 0.404, 0.4764], ["Y", 0.8625, 0.8132, 0.8627], ["O", 0.387, 0.8303, 0.2795], ["N", 0.112, 0.4057, 0.3608], ["Y", 0.0694, 0.0299, 0.8811], ["N", 0.1774, 0.9458, 0.0162], ["Y", 0.3404, 0.2266, 0.9662], ["O", 0.4331, 0.0707, 0.0373], ["Y", 0.0214, 0.0488, 0.1657], ["Y", 0.4501, 0.205, 0.4649], ["Y", 0.5941, 0.3917, 0.0132], ["Hf", 0.8274, 0.3198, 0.1691], ["N", 0.2138, 0.3379, 0.0764], ["O", 0.3623, 0.0469, 0.585], ["O", 0.5914, 0.5269, 0.4235], ["O", 0.5719, 0.038, 0.7557], ["Hf", 0.5213, 0.9376, 0.353], ["O", 0.419, 0.8346, 0.0338], ["O", 0.268, 0.7767, 0.5224], ["Y", 0.5165, 0.4222, 0.2947], ["Y", 0.8105, 0.5949, 0.0491], ["O", 0.9469, 0.1916, 0.0558]]}, "run_times": ["r²SCAN and HSE06 on the channel's crystal in our DFT code (4 atoms): 11 s on 16 vCPUs (Intel Xeon).", "melt, quench and vibrations of the glass with PET-MAD, 6 runs (98 atoms): 739 to 2,068 s each on 4 vCPUs (AMD EPYC, Intel Xeon).", "r²SCAN relaxation of the glass in our DFT code, 6 runs (98 atoms): 296 to 1,064 s each on 16 vCPUs (AMD EPYC, Intel Xeon).", "levels of the glass in our DFT code, once with HSE06 and twice with dielectric-dependent PBE0, 6 runs (98 atoms): 230 to 785 s each on 16 vCPUs (AMD EPYC, Intel Xeon).", "melt and quench of the insulator on the channel with PET-MAD, 10 runs (283 atoms): 484 to 1,239 s each on 16 vCPUs (AMD EPYC, Intel Xeon).", "r²SCAN relaxation of the stack in our DFT code, 10 runs (373 atoms): 462 to 1,413 s each on 16 vCPUs (Intel Xeon)."]}